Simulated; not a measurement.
{"formula": "CdP4", "space_group": "P2_1/c", "property": "self-trapping of a carrier as a small polaron", "of": {"carrier": "electron"}, "method": {"name": "r²SCAN supercell at one k-point, searched from several distortions in PBEsol, with the carrier's self-interaction avoided by taking its energy from an orbital of the distorted, neutral cell and its forces from a run with a twentieth of it", "program": "VASP 6.6.1, with our DFT code for the permittivities", "known_error": "In 34 cases in oxides and halides, of which only three were free holes, it agreed with measurement on whether a carrier traps itself."}, "notes": ["A starting distortion around a single atom was calculated for Cd, and for no other element."], "values": {"trapping_energy_eV": 0.0}, "structure": {"cell": {"a": 5.289, "b": 5.176, "c": 7.66, "beta": 99.41}, "sites": [["Cd", "2a", 0, 0, 0], ["P", "4e", 0.2623, 0.2104, 0.7519], ["P", "4e", 0.3995, 0.602, 0.1003]], "relaxed_in": "r²SCAN", "starting_structure": "a measured one from the Crystallography Open Database"}, "ground_state": {"method": "r²SCAN", "program": "our DFT code", "energy_above_hull_meV_per_atom": 0, "magnetic_order": "none"}, "repeats": [{"of": "the study of self-trapping", "report": ["Self-trapping wasn't repeated, since no localised state was found."]}], "notes_on_the_results": {"notes": ["The supercell has 50 atoms, and its images lie 10.0 Å apart. In that cell, at one mean-value k-point, away from Γ, VASP relaxed three starting distortions with PBEsol, in which none bound the electron, and then the likeliest of them with r²SCAN. In r²SCAN, at that k-point, the undistorted cell's lowest empty orbital is 79% on P and 21% on Cd, counting only what lies within spheres about the atoms, which would miss much of it if it is s-like.", "No self-trapped electron was found. From the likeliest starting structure it spread too far to count as localised in both functionals, even when the forces that it exerts on the atoms were artificially increased. So the trapping energy is given as 0. A large polaron, wider than the cell, isn't ruled out.", "The remaining notes are on the crystal's structure and ground state.", "At its size, the gap in r²SCAN is typically 20 to 40% too narrow, by our tests, and can be under half the real one."]}, "run_times": {"this_property": ["Our DFT code, r²SCAN single point (10 atoms, 48 k-points): 8 s on 4 vCPUs (AMD EPYC).", "Our DFT code, r²SCAN DFPT Γ-point phonons, permittivity and Born charges with their ground state (10 atoms, 120 k-points, 486-point k-mesh for the density and further k-points of its own for the field's response): 78 s on 16 vCPUs (AMD EPYC).", "Our DFT code, r²SCAN DFPT Γ-point phonons with their ground state (10 atoms, 420 k-points): 64 s on 16 vCPUs (AMD EPYC)."]}}